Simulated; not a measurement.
{"title": "Selective deposition: HfCp₂Cl₂ [dichlorobis(cyclopentadienyl)hafnium] on a layer of the inhibitor SiMe₃(NMe₂) [(dimethylamino)trimethylsilane] on bare W(110)", "layer": {"each_molecule_binds_by": "SiMe₃(NMe₂) → SiC₅H₁₄N* + ½ H₂", "molecules_in_the_full_cell": 3, "molecules_per_nm2": 2.0, "note": "The layer is taken as given here, whether or not it would form and last at a process's temperature."}, "notation": "A star marks what is bound to the surface, and an inhibitor's group is written as its formula in square brackets.", "series": [{"series": "Selective deposition: HfCp₂Cl₂ [dichlorobis(cyclopentadienyl)hafnium] on a layer of SiMe₃(NMe₂) [(dimethylamino)trimethylsilane] on each surface", "what_changes": "the surface"}, {"series": "Selective deposition: each precursor on a layer of SiMe₃(NMe₂) [(dimethylamino)trimethylsilane] on bare W(110)", "what_changes": "the precursor"}, {"series": "Selective deposition: HfCp₂Cl₂ [dichlorobis(cyclopentadienyl)hafnium] on a layer of each inhibitor on bare W(110)", "what_changes": "the inhibitor"}], "method": {"slab": "The slab was cut from the bulk crystal, with 4 atomic layers. The lowest 2 are held at the bulk's places. Its pattern was then repeated in a wider cell. Learned potentials proposed the layer's packing. For this record DFT relaxed all but the 42 held atoms of the slab's 147 (W₈₄Si₃C₁₅H₄₂N₃), in a periodic cell of 12.94 by 12.94 Å at 118° (1.48 nm²) that is 30 Å high. Those atoms and that height are the full layer's.", "dft": "Plane-wave PAW DFT, with a cutoff of 510 eV (around which the plane waves fade out), a 2×2 mesh of k-points shifted from Γ by 0.5 and 0.5 of a step, Gaussian smearing of 0.2 eV and a dipole correction. Each gas is one molecule in a box, at the same cutoff. Structures were converged on r²SCAN+rVV10's own forces, to 0.05 eV/Å, or at worst 0.1, unless a doubt says otherwise, by our optimiser, in which a learned potential only chooses the next point. Each energy is then a single point with a search for lower electronic states, magnetic ones included. The values in optB88-vdW and rev-vdW-DF2 are such single points on r²SCAN+rVV10's structures, and not those methods' own minima or saddles.", "search": "The structures were proposed by the potential PET-MAD (PET-MAD-S 1.6, learned from r²SCAN without spin), with D3(BJ) added. For binding, the whole precursor was dropped on the layer from up to 32 starts, and the lowest were briefly annealed with the layer. A reaction's own start counts as bound too, unless the potential's way in to it has a hump that would hinder it. A lower start behind such a hump is noted, or listed as a reaction if it binds by over 1.8 eV. Each search's energies count from the lowest, in DFT, of a few forms of the layer alone, among them any lower one that it had itself made. These reactions were searched, unless a note says otherwise: the sort that is fastest on the clean face and up to two others, at the roomiest places that the layer leaves, and the likeliest of a few sorts of attack on the inhibitor. For each, the precursor was lowered into the layer from up to 32 starts, held with its bonds half made, and annealed. The lowest structures were climbed to saddles, or scanned along those bonds. Where the top was low, the precursor was also drawn back out by stages, to look for a higher point on its way in. DFT then converged the best path's top and its products, but didn't follow the path between them. A saddle has a negative curvature in DFT along the reacting bonds, and may have soft unstable motions besides. Where none was reached, the top is a structure that springs held, without the springs' energy, which can lie above or below the true saddle. Where the way in has a top too, the values are for the one whose free energy at 500 K is estimated to be higher, and each rate takes whichever is higher by its own method and temperature. A second learned potential also annealed some of the best structures, and its structure is used where DFT found that clearly lower. A lower pose or path, or another reaction altogether, may exist.", "states": "All of these are r²SCAN+rVV10's, unless a key names another method. An atom's number is its place in the cell, and a bonded neighbour is any atom within about 1.3 times the sum of the covalent radii, which at a saddle can be a mere contact. Energies count from the surface before the step, with any arriving gas far away. Atoms' moments are Hirshfeld's. The dipole is the whole cell's, and is positive where its positive end is on top. The room above a site is the mean distance to the inhibitors' nearest heavy atom from points 1.5, 3 and 4.5 Å above it, each counted up to 6 Å. Positions are those of the precursor and the atoms that hold it, with the vacuum along +z.", "rates": "Rates are by transition-state theory, from each named method's energies on r²SCAN+rVV10's structures, with a value for each temperature. The spread is the range of the methods' logarithms. rev-vdW-DF2 and optB88-vdW are close kin, so their agreement shows little. Gases are ideal, with their translation, rigid rotation, symmetry number and spin. Estimated vibrations come from a rule of ours, which turns a gas's rigid motions into soft vibrations and is fitted to calculated ones, so their prefactors are only typical ones. On 919 calculated states, most of them outside that fit, it misses the free energy's thermal part by 12% on average (about 13-fold in a rate at 280 °C), and by far more with bulky ligands, so it's shifted to match a like calculated state where there is one. For a bulky precursor that is bonded or reacting on an insulator's layer, that shift instead comes from fits of ours to how tightly its structure is held, made on about 4,000 calculated states. With each face left out in turn, they miss those states' thermal part by 5% on average (about threefold in a rate at 250 °C). They're less sure in the most crowded states, and at a top that is no saddle. On a conductor's layer the same fits are used, and are less sure, since they were made on insulators. They're corrected there by half of their mean miss on the clean face, for that precursor or else for others. Every site is taken to cover 0.2 nm², to match the calculated one, to ignore its neighbours and to trap each molecule that strikes it while it's empty. Desorption follows from that by detailed balance. “At once” marks a constant over kT/h, about 10¹³ s⁻¹, where this theory fails and no spread is given. A reaction's rate is how fast an unreacted site is converted for good, if that were its only reaction. A product can fall back until its by-product leaves, or until a further step uses it up, which is assumed to take a second. Only the time that a site spends unreacted is counted, so a rate can exceed that step's. A reaction with no barrier, whose product lies below the bound molecule, is taken straight from the gas, with no wait as that molecule, so its rate is an upper limit. An H atom that splits off an arriving molecule on a metal is assumed not to return. The rate includes the wait for a molecule, so it can't exceed the collisions, and methods that all reach that limit may still differ on the barrier. Tunnelling, other conformers and a weakly bound molecule's free gliding are left out, so the spread isn't the whole error. These are single steps on an ideal face, and not rates of growth. An unbonded top on the way in has a loose molecule's estimate, plus 0.14 eV at 500 K, which is the mean excess of six such tops' own vibrations on oxides."}, "known_errors": ["This method's transition states missed our check against measurements: r²SCAN+rVV10 put 18 of 19, mostly of small molecules on silicon and metals, lower against the gas than experiments do, and was off by 0.38 eV on average (76% of their mean size, or 3.7 decades in a rate at 250 °C), and rev-vdW-DF2 by 0.30 eV (59%). A second check judged r²SCAN+rVV10's mean errors by pass marks that we fixed beforehand. Its measurements are mostly of small molecules, and its desorptions mostly of weakly bound ones, near 200 K. The 55 free-energy barriers to desorption from metals were 22% off, mostly too high, which passes, but is no better than guessing one value for all (rev-vdW-DF2 was 30% off, mostly too low, and misses). Without Au and Ag r²SCAN+rVV10's error is 32%, which would miss. The 31 on bare oxides and graphite were 18% off, which passes (rev-vdW-DF2 was 29% off, and misses). The 20 prefactors of desorption were 1.5 decades off, mostly too high, which only just passes, but is no better than guessing one value for all. The 16 free-energy barriers to a first reaction on metals were 26% off, mostly too low, which misses (rev-vdW-DF2 was 26% off, mostly too low, and misses). The 14 free-energy barriers to a layer's decomposition on metals were 51% off, mostly too high, which misses, and is no better than guessing one value for all (rev-vdW-DF2 was 50% off, and misses). The worst was four times too high, in a perfect layer that left its fragments no free site, and 3 more layers gave no value. The 10 chances that a precursor reacts at a collision were 4.2 decades off, too high in 8, which misses, and is no better than guessing one value for all (rev-vdW-DF2 was 4.0 decades off, too high in 8, and misses). About half of those references are our estimates from the dose that saturates a face, whereas the calculation is for its best site. The 12 chances that H₂ or CH₄ reacts at a collision with a metal were 1.6 decades off, too high in 12, which passes (rev-vdW-DF2 was 1.0 decades off, too high in 10, and passes). The 43 full layers' densities were 27% off, which misses. On metals the outcome was right for 42 of 43 molecules that react on heating, and 18 of 27 that leave whole, which misses. Another 5 of its slowest cases hadn't ended. No rate was checked for a precursor of Mo, Ru or Hf, on a native oxide, or for any precursor on a layer.", "The layer is one packing in a small periodic cell, on an ideal slab, and a missing molecule repeats in every cell. A real layer has a range of gaps, and boundaries and dirt, and can spread aside to make room. A co-reactant can also change it, as by hydrolysing a silane's remaining ligands. So these numbers don't say whether a real film grows. No barrier in a layer has been checked against a measurement.", "Forty cases on layers were searched again, from another seed and with twice the effort. In r²SCAN+rVV10, 76 bound states moved by 0.06 eV on average (5% of the binding), and three were lower by 0.2 to 0.9 eV. 126 reactions' tops moved by 0.15 eV (13% of their mean distance from the gas's level): 12 were lower by 0.2 to 1.3 eV, and 14 higher by 0.2 to 1.0. So the fastest rate at 250 °C moved over a hundredfold on 17 of 75 faces. Both searches share their potentials and their rules for sites, and can miss the same path.", "Outside the rates, energies are electronic ones, extrapolated to no smearing, with no zero-point, thermal or entropy terms and no spin–orbit coupling. They hold for this slab and coverage, and the slab's size wasn't varied for this case.", "These are calculated steps on ideal slabs, and no forecast of whether or where a film grows, even where the methods agree. A rule that we built on such steps called 22 of 50 published cases of selective deposition rightly (44%), where always saying “no selectivity” gets 25."], "on_the_full_layer": {"the_layer_alone": {"room_above_the_roomiest_site_Å": 2.4, "work_function_eV": 2.84, "dipole_e_Å": 1.8}, "binding": {"value": {"quantity": "adsorption energy of the whole precursor, which is negative where it binds", "eV": {"r²SCAN+rVV10": -0.56, "optB88-vdW": -0.76, "rev-vdW-DF2": -0.5}, "agreement": "The slab's 3 methods with dispersion agree on the sign, and span 0.26 eV, or 46% of r²SCAN+rVV10's value."}, "held_by": "no bond or hydrogen bond, going by distances", "shortest_distances_Å": {"its Cl to an inhibitor's H": 2.83}, "height_of_its_Hf_above_the_undisturbed_layer's_highest_heavy_atom_Å": 2.2, "bader_charge_of_the_bound_molecule_e": -0.02}, "reactions": [{"sort": "scission of its Hf–Cl bond", "equation": "HfCp₂Cl₂ → Hf(C₅H₅)₂Cl* + Cl*", "outcome": "DFT converged a saddle, which in the learned potential leads from the whole precursor to the products.", "doubts": ["Some of these results are doubtful; see the notes after them."], "values": [{"quantity": "energy of the saddle, from the layer and the gas apart", "eV": {"r²SCAN+rVV10": 0.63, "optB88-vdW": 0.38, "rev-vdW-DF2": 0.71}, "agreement": "The slab's 3 methods with dispersion agree on the sign, and span 0.33 eV, or 52% of r²SCAN+rVV10's value."}, {"quantity": "barrier, from the bound precursor to the saddle", "eV": {"r²SCAN+rVV10": 1.2, "optB88-vdW": 1.14, "rev-vdW-DF2": 1.21}, "agreement": "The slab's 3 methods with dispersion span 0.07 eV, or 6% of r²SCAN+rVV10's value."}, {"quantity": "reaction energy with all the products on the surface, from the layer and the gas apart", "eV": {"r²SCAN+rVV10": -0.13, "optB88-vdW": -0.23, "rev-vdW-DF2": 0.05}, "agreement": "The slab's 3 methods with dispersion disagree on the sign, and span 0.28 eV, or 215% of r²SCAN+rVV10's value."}], "states": [{"state": "the reaction's top", "energy_eV": 0.63, "lengths_Å": {"Hf148–Cl170": 3.46, "Cl170–W64": 3.83}, "height_of_its_Hf_above_the_undisturbed_layer's_highest_heavy_atom_Å": 1.3, "bonded_neighbours_Å": {"W64": "10 W at 2.63 to 3.20", "Hf148": "Cl169 2.41, 10 C at 2.43 to 2.50", "Cl170": "W82 2.78"}, "bader_charges_e": {"W64": -0.03, "Hf148": 1.96, "Cl170": -0.73}, "moments_muB": {"cell": 0.82, "W64": 0.0, "Hf148": 0.53, "Cl170": 0.02}, "work_function_eV": 2.89, "dipole_e_Å": 1.77}, {"state": "the products on the surface", "energy_eV": -0.13, "lengths_Å": {"Hf148–Cl170": 4.98, "Cl170–W64": 2.67}, "height_of_its_Hf_above_the_undisturbed_layer's_highest_heavy_atom_Å": 2.0, "bonded_neighbours_Å": {"W64": "Cl170 2.67, 10 W at 2.68 to 3.20", "Hf148": "Cl169 2.40, 10 C at 2.44 to 2.50", "Cl170": "W65 2.52, W82 2.66, W64 2.67"}, "bader_charges_e": {"W64": 0.07, "Hf148": 1.86, "Cl170": -0.7}, "moments_muB": {"cell": 1.0, "W64": 0.0, "Hf148": 0.7, "Cl170": 0.0}, "work_function_eV": 2.89, "dipole_e_Å": 1.77}], "notes_on_the_results": {"doubts": ["Its product has a HfC₁₀H₁₀Cl with no bond to the face or the layer. Whether that would stay wasn't calculated.", "The search moved inhibitors by up to 2.6 Å across the face, and the energies include that. No barrier to those moves was calculated, so the layer may block more than this shows.", "The single point of the reaction's top lies 0.15 eV below the run that made its structure, so the two are probably in different electronic states."]}}, {"sort": "scission of one of its C–H bonds", "equation": "HfCp₂Cl₂ → C₁₀H₉Cl₂Hf* + H*, by C–H scission"}, {"sort": "an attack at the N that anchors the inhibitor, with a ligand going to the face's W", "equation": "[C₅H₁₄NSi]* + HfCp₂Cl₂ → Cl* + [C₅H₁₄NSi]Hf(C₅H₅)₂Cl*", "outcome": "DFT converged a saddle, which in the learned potential leads from the whole precursor to the products. The top of the way in is no saddle, but a structure with the precursor's bonds to the surface held as at the start of the learned potential's path, which was the highest point on its way in.", "values": [{"quantity": "energy of the saddle, from the layer and the gas apart", "eV": {"r²SCAN+rVV10": 0.82, "optB88-vdW": 0.46, "rev-vdW-DF2": 0.85}, "agreement": "The slab's 3 methods with dispersion agree on the sign, and span 0.39 eV, or 48% of r²SCAN+rVV10's value."}, {"quantity": "barrier, from the bound precursor to the saddle", "eV": {"r²SCAN+rVV10": 1.39, "optB88-vdW": 1.22, "rev-vdW-DF2": 1.36}, "agreement": "The slab's 3 methods with dispersion span 0.17 eV, or 12% of r²SCAN+rVV10's value."}, {"quantity": "reaction energy with all the products on the surface, from the layer and the gas apart", "eV": {"r²SCAN+rVV10": 0.21, "optB88-vdW": 0.15, "rev-vdW-DF2": 0.39}, "agreement": "The slab's 3 methods with dispersion agree on the sign, and span 0.24 eV, or 114% of r²SCAN+rVV10's value."}], "states": [{"state": "the top of the way in", "energy_eV": 0.64, "height_of_its_Hf_above_the_undisturbed_layer's_highest_heavy_atom_Å": 0.1}, {"state": "the reaction's top", "energy_eV": 0.82, "lengths_Å": {"Hf148–N98": 3.14, "Hf148–Cl169": 5.45, "Cl169–W65": 2.5}, "height_of_its_Hf_above_the_undisturbed_layer's_highest_heavy_atom_Å": 1.6, "bonded_neighbours_Å": {"W65": "Cl169 2.50, 10 W at 2.67 to 3.19", "N98": "C99 1.45, C97 1.47, Si85 1.78", "Hf148": "Cl170 2.42, 10 C at 2.43 to 2.50", "Cl169": "W65 2.50, W64 2.64"}, "bader_charges_e": {"W65": 0.16, "N98": -1.47, "Hf148": 1.96, "Cl169": -0.68}, "moments_muB": {"cell": 0.85, "W65": 0.0, "N98": 0.01, "Hf148": 0.55, "Cl169": 0.0}, "work_function_eV": 3.3, "dipole_e_Å": 1.44}, {"state": "the products on the surface", "energy_eV": 0.21, "lengths_Å": {"Hf148–N98": 2.38, "Hf148–Cl169": 4.45, "Cl169–W65": 2.64}, "height_of_its_Hf_above_the_undisturbed_layer's_highest_heavy_atom_Å": 0.9, "bonded_neighbours_Å": {"W65": "Cl169 2.64, 10 W at 2.69 to 3.15", "N98": "C99 1.47, C97 1.50, Si85 1.85, Hf148 2.38", "Hf148": "H105 2.23, N98 2.38, Cl170 2.43, 11 C at 2.46 to 2.71", "Cl169": "W82 2.49, W65 2.64, W66 2.66"}, "bader_charges_e": {"W65": 0.05, "N98": -1.45, "Hf148": 2.2, "Cl169": -0.7}, "work_function_eV": 2.53, "dipole_e_Å": 2.06}]}], "rates": {"celsius": [150, 250, 350], "gas_pressure_Pa": 10, "log10_collisions_with_a_site_per_second": [4.1, 4.1, 4.0], "the_whole_molecule": {"vibrations": "estimated", "entropy_of_adsorption_J_per_mol_K_at_250_C_and_1_bar": -187, "desorption": {"log10_rate_constant_per_second": {"r²SCAN+rVV10": [12.3, "at once", "at once"], "rev-vdW-DF2": ["at once", "at once", "at once"], "optB88-vdW": [9.9, 11.4, 12.4]}}, "log10_share_of_sites_taken_if_it_did_not_react": {"r²SCAN+rVV10": [-8.1, -9.2, -9.9], "rev-vdW-DF2": [-8.9, -9.8, -10.4], "optB88-vdW": [-5.8, -7.4, -8.4], "spread": [3.1, 2.4, 2.0]}}, "reactions": [{"equation": "HfCp₂Cl₂ → Hf(C₅H₅)₂Cl* + Cl*", "note": "By r²SCAN+rVV10 at 150 °C its product mostly falls back, so its rate rests on the assumed further step, and would be higher if that is quicker.", "vibrations": "estimated", "over_its_transition_state_from_the_bound_molecule": {"log10_prefactor_per_second_at_250_C": 12.1, "log10_rate_constant_per_second": {"r²SCAN+rVV10": [-1.0, 1.5, 3.2], "rev-vdW-DF2": [-1.2, 1.4, 3.1], "optB88-vdW": [-0.3, 2.1, 3.7], "spread": [0.9, 0.7, 0.6]}}, "log10_rate_per_site_per_second_if_it_were_the_only_reaction": {"r²SCAN+rVV10": [-12.8, -13.1, -13.2], "rev-vdW-DF2": [-14.9, -14.7, -14.6], "optB88-vdW": [-11.6, -12.1, -12.4], "spread": [3.3, 2.6, 2.2]}}, {"equation": "HfCp₂Cl₂ → C₁₀H₉Cl₂Hf* + H*, by C–H scission"}, {"equation": "[C₅H₁₄NSi]* + HfCp₂Cl₂ → Cl* + [C₅H₁₄NSi]Hf(C₅H₅)₂Cl*, where the inhibitor's group is in square brackets", "note": "By r²SCAN+rVV10 at 150 °C its product mostly falls back, so its rate rests on the assumed further step, and would be higher if that is quicker.", "vibrations": "estimated", "over_its_transition_state_from_the_bound_molecule": {"log10_prefactor_per_second_at_250_C": 12.1, "log10_rate_constant_per_second": {"r²SCAN+rVV10": [-3.5, -0.5, 1.5], "rev-vdW-DF2": [-3.1, -0.2, 1.8], "optB88-vdW": [-1.8, 0.7, 2.5], "spread": [1.7, 1.2, 1.0]}}, "log10_rate_per_site_per_second_if_it_were_the_only_reaction": {"r²SCAN+rVV10": [-17.6, -17.1, -16.8], "rev-vdW-DF2": [-19.8, -18.9, -18.3], "optB88-vdW": [-16.9, -16.6, -16.3], "spread": [2.9, 2.3, 2.0]}}]}}, "on_the_layer_with_one_molecule_missing": {"the_layer_alone": {"room_above_the_roomiest_site_Å": 4.3, "work_function_eV": 3.25, "dipole_e_Å": 1.46}, "binding": {"value": {"quantity": "adsorption energy of the whole precursor, which is negative where it binds", "eV": {"r²SCAN+rVV10": -1.88, "optB88-vdW": -1.7, "rev-vdW-DF2": -1.59}, "agreement": "The slab's 3 methods with dispersion agree on the sign, and span 0.29 eV, or 15% of r²SCAN+rVV10's value."}, "held_by": "bonding of its Cl to the face's W and bonding of its Hf to the face's W", "shortest_distances_Å": {"its Cl to the face's W": 2.52}, "height_of_its_Hf_above_the_undisturbed_layer's_highest_heavy_atom_Å": -1.6, "bader_charge_of_the_bound_molecule_e": -0.51}, "reactions": [{"sort": "scission of its Hf–Cl bond", "equation": "HfCp₂Cl₂ → Hf(C₅H₅)₂Cl* + Cl*", "outcome": "No barrier to the change of bonds was calculated, since in the learned potential this path's top lay over 0.4 eV under the gas, and the precursor didn't stay whole at its start.", "values": [{"quantity": "reaction energy with all the products on the surface, from the layer and the gas apart", "eV": {"r²SCAN+rVV10": -2.15, "optB88-vdW": -1.72, "rev-vdW-DF2": -1.8}, "agreement": "The slab's 3 methods with dispersion agree on the sign, and span 0.43 eV, or 20% of r²SCAN+rVV10's value."}], "states": [{"state": "the products on the surface", "energy_eV": -2.15, "lengths_Å": {"Hf127–Cl148": 3.76, "Hf127–W81": 3.21, "Cl148–W77": 2.6}, "height_of_its_Hf_above_the_undisturbed_layer's_highest_heavy_atom_Å": -2.2, "bonded_neighbours_Å": {"W77": "C107 2.30, Cl148 2.60, 10 W at 2.67 to 3.23", "W81": "Cl148 2.62, 10 W at 2.67 to 3.23, Hf127 3.21", "Hf127": "10 C at 2.43 to 2.65, Cl149 2.70, W84 2.88, W81 3.21, W64 3.33, W80 3.35", "Cl148": "W82 2.44, W77 2.60, W81 2.62"}, "bader_charges_e": {"W77": 0.36, "W81": 0.05, "Hf127": 1.81, "Cl148": -0.68}, "work_function_eV": 2.77, "dipole_e_Å": 1.86}], "positions_Å": {"the products on the surface": "W64 15.28 3.76 12.76; W67 18.17 -0.53 12.59; W77 9.98 4.35 12.80; W80 12.95 0.05 12.74; W81 12.73 2.71 12.74; W82 12.59 5.52 12.65; W83 15.61 -1.69 12.67; W84 15.51 1.08 12.63; Hf127 14.47 1.69 15.24; C128 16.21 2.41 16.99; C129 16.65 2.87 15.73; C130 15.71 3.83 15.25; C131 14.73 4.00 16.27; C132 15.06 3.15 17.34; H133 16.71 1.66 17.59; H134 17.52 2.52 15.19; H135 15.94 4.64 14.48; H136 13.90 4.70 16.22; H137 14.51 3.05 18.26; C138 13.62 -0.53 16.21; C139 13.65 0.30 17.34; C140 12.72 1.35 17.13; C141 12.14 1.18 15.87; C142 12.71 0.01 15.26; H143 14.21 -1.42 16.06; H144 14.28 0.17 18.21; H145 12.49 2.16 17.82; H146 11.40 1.83 15.43; H147 12.17 -0.65 14.50; Cl148 11.84 4.30 14.62; Cl149 16.25 -0.28 14.75"}}], "not_searched": ["No further reaction was searched, since in the learned potential the precursor reacts freely with the face itself."], "rates": {"celsius": [150, 250, 350], "gas_pressure_Pa": 10, "log10_collisions_with_a_site_per_second": [4.1, 4.1, 4.0], "the_whole_molecule": {"vibrations": "estimated", "entropy_of_adsorption_J_per_mol_K_at_250_C_and_1_bar": -211, "desorption": {"log10_prefactor_per_second_at_250_C": 18.9, "arrhenius_activation_energy_eV_at_250_C": {"r²SCAN+rVV10": 1.84, "rev-vdW-DF2": 1.55, "optB88-vdW": 1.66}, "log10_rate_constant_per_second": {"r²SCAN+rVV10": [-3.1, 1.2, 4.0], "rev-vdW-DF2": [0.4, 3.9, 6.3], "optB88-vdW": [-0.9, 2.9, 5.4], "spread": [3.5, 2.7, 2.3]}}, "log10_share_of_sites_taken_if_it_did_not_react": {"r²SCAN+rVV10": [0.0, 0.0, -0.3], "rev-vdW-DF2": [0.0, -0.2, -2.3], "optB88-vdW": [0.0, 0.0, -1.4], "spread": [0.0, 0.2, 2.0]}}, "reactions": [{"equation": "HfCp₂Cl₂ → Hf(C₅H₅)₂Cl* + Cl*", "note": "No barrier was found on the path to its product. By r²SCAN+rVV10 at 350 °C its product mostly falls back, so its rate rests on the assumed further step, and would be higher if that is quicker, as when its parts move apart on the metal or one of them desorbs.", "vibrations": "estimated", "log10_rate_of_first_reaching_its_product_per_site_per_second": {"r²SCAN+rVV10": [4.1, 4.1, 4.0], "rev-vdW-DF2": [4.1, 4.1, 4.0], "optB88-vdW": [4.1, 4.1, 4.0], "spread": [0.0, 0.0, 0.0]}, "log10_rate_per_site_per_second": {"r²SCAN+rVV10": [4.1, 4.1, 2.3], "rev-vdW-DF2": [4.1, 2.2, -0.6], "optB88-vdW": [4.1, 1.4, -1.3], "spread": [0.0, 2.7, 3.6]}}]}}, "run_times": ["annealing of the layer with the learned potential PET-MAD and D3(BJ), 2 runs (126 to 147 atoms): 424 to 437 s each on 16 vCPUs (AMD EPYC).", "search for the precursor's poses on the layer with the learned potential PET-MAD and D3(BJ), 2 runs (149 to 170 atoms): 622 to 630 s each on 16 vCPUs (AMD EPYC).", "search for the precursor's reaction in the layer with the learned potential PET-MAD and D3(BJ), 4 runs (149 to 170 atoms): 1,562 to 4,053 s each on 16 vCPUs (AMD EPYC).", "r²SCAN+rVV10 relaxation of a molecule in the DFT code, with the learned potential PET-MAD choosing the steps (23 atoms): 28 s on 16 vCPUs (AMD EPYC).", "r²SCAN+rVV10 single point of a molecule in the DFT code, with a search for lower electronic states (23 atoms): 35 s on 16 vCPUs (AMD EPYC).", "r²SCAN+rVV10 relaxation, with the learned potential PET-MAD choosing the steps, 16 runs (126 to 170 atoms): 56 to 1,338 s each on 16 vCPUs (AMD EPYC, Intel Xeon).", "anneals by molecular dynamics, and relaxations with a learned potential, and not DFT, 8 runs (149 to 170 atoms): 74 to 228 s each on one shared H100.", "r²SCAN+rVV10 single point, with a search for lower electronic states, 13 runs (126 to 170 atoms): 780 to 3,889 s each on 16 vCPUs (AMD EPYC, Intel Xeon).", "r²SCAN+rVV10 search for a saddle in the DFT code, with the learned potential PET-MAD choosing the steps, 6 runs (170 atoms): 293 to 2,245 s each on 16 vCPUs (AMD EPYC, Intel Xeon).", "r²SCAN+rVV10 search for a saddle in the DFT code, with the learned potential PET-MAD choosing the steps, 2 runs (170 atoms): 917 to 2,690 s each on 32 vCPUs (Intel Xeon).", "r²SCAN+rVV10 single point, with a search for lower electronic states, 3 runs (170 atoms): 417 to 1,173 s each on 32 vCPUs (AMD EPYC, Intel Xeon).", "r²SCAN+rVV10 relaxation, with the learned potential PET-MAD choosing the steps (170 atoms): 368 s on 32 vCPUs (Intel Xeon).", "r²SCAN+rVV10 held relaxation, with the learned potential PET-MAD choosing the steps, 2 runs (170 atoms): 186 to 389 s each on 16 vCPUs (AMD EPYC, Intel Xeon).", "rev-vdW-DF2 single point, with a search for lower electronic states, 10 runs (126 to 170 atoms): 439 to 1,761 s each on 16 vCPUs (AMD EPYC, Intel Xeon).", "optB88-vdW single point, with a search for lower electronic states, 10 runs (126 to 170 atoms): 421 to 1,437 s each on 16 vCPUs (AMD EPYC, Intel Xeon).", "rev-vdW-DF2 single point of a molecule in the DFT code, with a search for lower electronic states (23 atoms): 33 s on 16 vCPUs (AMD EPYC).", "optB88-vdW single point of a molecule in the DFT code, with a search for lower electronic states (23 atoms): 31 s on 16 vCPUs (AMD EPYC).", "rev-vdW-DF2 single point, with a search for lower electronic states, 3 runs (170 atoms): 576 to 927 s each on 32 vCPUs (Intel Xeon).", "optB88-vdW single point, with a search for lower electronic states, 3 runs (170 atoms): 274 to 515 s each on 32 vCPUs (AMD EPYC, Intel Xeon)."]}